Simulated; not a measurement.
{"formula": "Hf2TiC2", "space_group": "C2/m", "property": "relaxed structure and formation energy", "method": {"name": "r²SCAN", "program": "dft", "known_error": "On alloys and other crystals with few anions or none in our tests, it missed measured formation enthalpies by 0.05 eV per atom and volumes by 1.5% on average. Its competing phases and elements may have used any of our builds. Put on one zero, their energies agreed within 0.13 meV per atom in nine of ten, but about one magnetic run in fifty ended in another state."}, "notes": ["A learned potential took the relaxation's first steps, and DFT finished it. No distortion of lower symmetry was looked for, except any that an order of spins or orbitals brings, so the crystal may be unstable against one.", "The values with spin–orbit coupling rest on a further run, with no atom moved. All the others leave it out.", "The hull is built from a list of measured and predicted phases of these elements, in the same method. Most of those were relaxed by a learned potential and then loosely by DFT, which in a few left the potential's cell as it was.", "In our tests the cohesive energies of 22 transition metals missed by 0.4 eV per atom on average, and a compound carries its elements' errors in proportion.", "The states at the Fermi level are averaged over about 0.1 eV.", "A label such as Hf1 counts that element's sites, in the structure's order.", "The formation energy is relative to hcp Hf, ω-Ti (lower in r²SCAN than its usual form) and graphite.", "Our list of phases has no other structure of this formula, so none was compared."], "structure": {"cell": {"a": 10.294, "b": 4.62, "c": 6.375, "beta": 112.37}, "sites": [["Hf", "4i", 0.016, 0, 0.251], ["Hf", "4i", 0.3318, 0, 0.9137], ["Ti", "4i", 0.347, 0, 0.4046], ["C", "4i", 0.1709, 0, 0.0887], ["C", "4i", 0.4957, 0, 0.7382]], "relaxed_in": "r²SCAN", "before_relaxation": {"source": "a calculated one from the Alexandria database", "space_group": "C2/m", "cell": {"a": 10.313, "b": 4.63, "c": 6.392, "beta": 112.2}, "sites": [["Hf", "4i", 0.0153, 0, 0.2509], ["Hf", "4i", 0.3319, 0, 0.9139], ["Ti", "4i", 0.3468, 0, 0.4042], ["C", "4i", 0.1707, 0, 0.089], ["C", "4i", 0.4958, 0, 0.7385]]}}, "values": {"formation_energy_eV_per_atom": -0.87, "energy_above_hull_meV_per_atom": 50, "cohesive_energy_eV_per_atom": 7.4, "band_gap_eV": 0.0, "states_at_fermi_level_per_eV_per_atom": 0.33, "unenhanced_sommerfeld_coefficient_mJ_per_K2_per_mol_of_atoms": 0.78, "density_g_per_cm3": 10.16, "volume_Å3_per_atom": 14.02, "magnetic_order": "none", "formation_energy_with_spin_orbit_eV_per_atom": -0.871, "band_gap_with_spin_orbit_eV": 0.0, "states_at_fermi_level_with_spin_orbit_per_eV_per_atom": 0.34, "dimensions_of_bonding": 3, "is_polar": false, "nearest_neighbours_Å": {"Ti–C": 2.09, "Hf–C": 2.21}, "neighbours": {"Hf1": "4 C (1 at 2.21, 1 at 2.28 and 2 at 2.32 Å), 7 Hf at 3.09 to 3.33 Å and 5 Ti (2 at 3.13, 1 at 3.17 and 2 at 3.26 Å)", "Hf2": "5 C at 2.25 to 2.35 Å, 4 Ti (1 at 3.07, 2 at 3.16 and 1 at 3.31 Å) and 8 Hf at 3.19 to 3.33 Å", "Ti": "3 C (1 at 2.09 and 2 at 2.14 Å), 1 Ti at 2.91 Å and 9 Hf at 3.07 to 3.31 Å", "C1": "1 Ti at 2.14 Å and 5 Hf at 2.21 to 2.32 Å", "C2": "2 Ti at 2.09 and 2.14 Å and 4 Hf (1 at 2.25, 2 at 2.32 and 1 at 2.35 Å)"}, "lowest_mixture_of_other_formulas": [{"formula": "Hf3C2", "space_group": "Fddd", "share_of_atoms": 0.667, "formation_energy_eV_per_atom": -0.929, "structure_is_from": "Alexandria"}, {"formula": "Ti3C2", "space_group": "Fddd", "share_of_atoms": 0.333, "formation_energy_eV_per_atom": -0.903, "structure_is_from": "Alexandria"}], "energy_above_that_mixture_meV_per_atom": 50}, "notes_on_the_results": {"notes": ["Through its 4 C, Hf1 shares edges with 5 Hf, and corners with 4 Hf (Hf–C–Hf 92 to 179°) and 6 Ti. Through its 5 C, Hf2 shares edges with 7 Hf and 1 Ti, and corners with 4 Hf (Hf–C–Hf 92 to 179°) and 5 Ti. Through its 3 C, Ti shares edges with 1 Hf and 1 Ti, and corners with 11 Hf.", "No lower state came from starting with parallel or opposed spins."]}, "run_times": {"relaxation_and_ground_state": ["The learned potential PET-MAD, first guess at the structure, which DFT may not use (10 atoms): 13 s on 4 vCPUs (AMD EPYC).", "r²SCAN single point, 3 runs (10 atoms): from 14 s (60 k-points, spin-polarised) to 22 s (288 k-points, light settings) on 4 vCPUs (AMD EPYC), summing to 53 s.", "r²SCAN single point, 9 runs: from 7 s (10 atoms, 240 k-points, spin-polarised, light settings) to 39 s (20 atoms, 144 k-points, spin-polarised, light settings) on 16 vCPUs (AMD EPYC), summing to 2.4 min.", "r²SCAN relaxation (10 atoms, 288 k-points, 5 steps): 13 s on 16 vCPUs (AMD EPYC).", "r²SCAN single point with band energies (10 atoms, 360 k-points, bands at 463 k-points): 20 s on 16 vCPUs (AMD EPYC).", "r²SCAN single point with density of states (10 atoms, 135 k-points, 1,080-point k-mesh for the density of states): 11 s on 16 vCPUs (AMD EPYC).", "r²SCAN+SOC single point with density of states (10 atoms, 135 k-points, 1,080-point k-mesh for the density of states): 33 s on 16 vCPUs (AMD EPYC).", "Together these used 64 vCPU-minutes."]}}